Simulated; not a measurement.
{"material": "TiAl on 3C-SiC(001)", "family": "contacts to silicon carbide", "design": {"semiconductor": "3C-SiC", "face": "(001)", "contact": "TiAl"}, "name": "TiAl on 3C-SiC(001)", "semiconductor": "3C-SiC", "semiconductor_face": "(001)", "contact": "TiAl", "contact_structure": "L1₀", "contact_space_group": "P4/mmm", "spin": "none, so any magnetic order is left out", "terminating_element": null, "segregated_element": null, "method": "Periodic cells of alternating semiconductor and contact, each with two interfaces and its own orientation of the contact, which takes the strain. The learned potential PET-MAD chose each cell's endings and arrangement. Our DFT code then relaxed all but the semiconductor's middle in r²SCAN (PAW, 480 eV). A barrier joins r²SCAN's Fermi level to the bulk's HSE06 band edges through the electrostatic potential in that middle, with spin–orbit coupling in the valence edge. It and the interface energy are means of the cell's two interfaces. The interface energy is against the bulk semiconductor and the strained contact, whose strain energy is the learned potential's, at the chemical potentials given, and against the pure element for any added atoms. A relaxation has settled once its forces are under 0.12 eV/Å and the next step promises under 0.03 eV, or once they are under 0.35 eV/Å and two steps have gained under 0.03 eV.", "check_against_measurements": {"summary": "This method failed its comparison with measurements on such contacts. Against 8 published barriers of cleanly laid or reacted contacts on bare 6H-SiC, it was 0.39 eV off (root mean square), and 0.18 eV too high on average. Seven more, on oxygen-covered 3C-SiC, were 0.71 eV too low. Over all 15, the difference between two contacts was 0.51 eV off, which is worse than the 0.41 eV of predicting none, and had the right sign in only 12 of 23 pairs that differ by 0.2 eV or more. Most compounds, and interface energies, are unchecked. The calculated gaps are 0.11 to 0.14 eV under the measured ones in Hara's thesis (Kyoto University). So these values are this method's, and aren't known to be a real contact's.", "properties": {}}, "notes": ["every interface is clean and at 0 K; the search lets the outer 3 to 4 Å of each crystal mix, which for a reactive metal can take up most or all of the contact, as that may be only 11 Å thick", "the search is short and can miss the lowest arrangement, and the barriers have no image lowering or band bending", "the k-mesh is shifted to leave out the zone's centre, so states at a band's very edge aren't sampled; a negative barrier means that the Fermi level lies in the band, and its size is rough", "VASP supplied the band edges' small steps from the k-mesh to the true extrema, and the spin–orbit shift"], "caution": "Some of these results are doubtful; see the notes after them.", "electron_barrier_eV": 0.44, "hole_barrier_eV": 1.78, "hse06_band_gap_eV": 2.22, "interface_energy_J_per_m2": 1.59, "values_are": "means over the cells", "cells_without_a_result": 0, "barrier_standard_error_eV": 0.19, "barrier_standard_error_is": "from the 0.27 eV by which such a contact's cells usually scatter", "chemical_potentials_against_the_elements_eV": {"Si": -0.36, "C": -0.36, "Ti": -0.45, "Al": -0.45}, "cells": [{"contact_face": "(001)", "contact_strains_percent": [-2.0, -2.0], "area_angstrom2": 37.9, "formula": "C42Al15Si40Ti20", "electron_barrier_eV": 0.52, "hole_barrier_eV": 1.7, "interface_energy_J_per_m2": 1.42, "k_mesh": [4, 4, 1], "largest_force_eV_per_angstrom": 0.068, "relaxation_settled": true, "thickest_mixed_layer_angstrom": 0.0, "contact_atoms": 35, "contact_atoms_over_3.6_angstrom_from_the_semiconductors": 19, "structure_from_the_learned_potential": {"lattice_angstrom": [[6.157, 0.0, 0.0], [0.0, 6.157, 0.0], [2.49, 2.069, 37.15]], "species": ["Al", "Al", "Al", "Al", "Al", "Ti", "Ti", "Ti", "Ti", "Ti", "C", "C", "C", "Si", "Si", "Si", "Si", "C", "C", "C", "C", "Si", "Si", "Si", "Si", "C", "C", "C", "C", "Si", "Si", "Si", "Si", "C", "C", "C", "C", "Si", "Si", "Si", "Si", "C", "C", "C", "C", "Si", "Si", "Si", "Si", "C", "C", "C", "C", "Si", "Si", "Si", "Si", "C", "C", "C", "C", "Si", "Si", "Si", "Si", "C", "C", "C", "C", "Si", "Si", "Si", "Si", "C", "C", "C", "C", "Si", "Si", "Si", "Si", "C", "C", "C", "C", "Si", "Si", "Si", "Si", "C", "C", "C", "Ti", "Ti", "Ti", "Ti", "Ti", "Al", "Al", "Al", "Al", "Al", "Ti", "Ti", "Ti", "Ti", "Ti", "Al", "Al", "Al", "Al", "Al", "Ti", "Ti", "Ti", "Ti", "Ti"], "cartesian_positions_angstrom": [[2.943, 5.168, -14.976], [1.714, 1.434, -14.975], [0.484, 3.878, -14.947], [4.183, 2.624, -14.904], [5.434, 0.256, -14.888], [4.763, 4.543, -12.954], [2.367, 3.279, -12.916], [1.132, 5.708, -12.86], [3.563, 0.764, -12.658], [5.995, 2.138, -12.627], [1.726, 1.473, -12.107], [3.097, 4.754, -11.533], [0.018, 4.458, -11.464], [1.567, 4.606, -10.374], [4.876, 1.564, -10.347], [4.61, 4.625, -10.35], [1.245, 1.541, -10.317], [1.521, 6.146, -9.273], [1.553, 3.08, -9.264], [4.633, 0.007, -9.265], [4.604, 3.099, -9.247], [3.078, 0.017, -8.196], [3.08, 3.069, -8.174], [6.154, 3.095, -8.165], [6.154, 6.151, -8.158], [3.074, 4.626, -7.097], [3.077, 1.538, -7.083], [0.001, 1.545, -7.082], [-0.001, 4.621, -7.067], [4.611, 4.62, -5.992], [4.617, 1.54, -5.991], [1.543, 4.622, -5.99], [1.54, 1.54, -5.99], [1.54, 0.003, -4.899], [1.541, 3.08, -4.901], [4.617, 0.001, -4.901], [4.615, 3.08, -4.902], [3.079, 3.079, -3.81], [3.079, 0.0, -3.81], [6.157, 3.079, -3.81], [6.157, 0.0, -3.81], [3.079, 4.618, -2.721], [3.079, 1.539, -2.721], [6.157, 4.618, -2.721], [6.157, 1.539, -2.721], [4.618, 1.539, -1.633], [4.618, 4.618, -1.633], [1.539, 1.539, -1.633], [1.539, 4.618, -1.633], [4.618, 3.079, -0.544], [4.618, 0.0, -0.544], [1.539, 3.079, -0.544], [1.539, 0.0, -0.544], [0.0, 0.0, 0.544], [0.0, 3.079, 0.544], [3.079, 0.0, 0.544], [3.079, 3.079, 0.544], [0.0, 1.539, 1.633], [0.0, 4.618, 1.633], [3.079, 1.539, 1.633], [3.079, 4.618, 1.633], [1.539, 4.618, 2.721], [1.539, 1.539, 2.721], [4.618, 4.618, 2.721], [4.618, 1.539, 2.721], [1.539, 0.0, 3.81], [1.539, 3.079, 3.81], [4.618, 0.0, 3.81], [4.618, 3.079, 3.81], [3.078, 3.076, 4.9], [3.078, -0.003, 4.899], [6.158, 3.082, 4.9], [6.159, -0.007, 4.899], [6.155, 1.537, 5.974], [3.073, 4.617, 5.992], [3.08, 1.534, 5.992], [0.004, 4.618, 6.006], [1.528, 1.537, 7.066], [4.631, 1.537, 7.074], [4.604, 4.614, 7.084], [1.552, 4.615, 7.106], [4.631, 3.088, 8.157], [1.54, 3.057, 8.172], [4.614, 6.14, 8.176], [1.523, 0.015, 8.183], [3.075, 0.291, 9.23], [0.002, 3.082, 9.258], [3.097, 2.817, 9.255], [6.141, 6.126, 9.282], [5.995, 1.518, 10.37], [0.138, 4.596, 10.439], [3.009, 5.97, 11.026], [3.683, 1.698, 11.535], [2.295, 4.128, 11.551], [1.083, 0.404, 11.767], [4.817, 5.319, 11.822], [6.083, 2.928, 11.866], [1.796, 2.262, 13.793], [4.16, 3.511, 13.81], [5.414, 1.05, 13.851], [2.971, 5.977, 13.875], [0.55, 4.749, 13.88], [4.816, 5.361, 15.92], [2.365, 4.111, 15.962], [6.056, 2.889, 15.901], [3.59, 1.671, 15.951], [1.142, 0.426, 15.931], [0.51, 4.746, 18.025], [4.218, 3.511, 18.025], [1.742, 2.27, 18.027], [5.445, 1.041, 18.027], [2.979, 5.973, 18.032], [4.821, 5.342, 20.132], [2.35, 4.121, 20.097], [6.071, 2.893, 20.098], [3.597, 1.67, 20.117], [1.132, 0.43, 20.154]]}, "structure_relaxed_in_r2scan": {"lattice_angstrom": [[6.157, 0.0, 0.0], [0.0, 6.157, 0.0], [2.471, 2.065, 37.029]], "species": ["Al", "Al", "Al", "Al", "Al", "Ti", "Ti", "Ti", "Ti", "Ti", "C", "C", "C", "Si", "Si", "Si", "Si", "C", "C", "C", "C", "Si", "Si", "Si", "Si", "C", "C", "C", "C", "Si", "Si", "Si", "Si", "C", "C", "C", "C", "Si", "Si", "Si", "Si", "C", "C", "C", "C", "Si", "Si", "Si", "Si", "C", "C", "C", "C", "Si", "Si", "Si", "Si", "C", "C", "C", "C", "Si", "Si", "Si", "Si", "C", "C", "C", "C", "Si", "Si", "Si", "Si", "C", "C", "C", "C", "Si", "Si", "Si", "Si", "C", "C", "C", "C", "Si", "Si", "Si", "Si", "C", "C", "C", "Ti", "Ti", "Ti", "Ti", "Ti", "Al", "Al", "Al", "Al", "Al", "Ti", "Ti", "Ti", "Ti", "Ti", "Al", "Al", "Al", "Al", "Al", "Ti", "Ti", "Ti", "Ti", "Ti"], "cartesian_positions_angstrom": [[2.941, 5.16, -14.958], [1.729, 1.428, -14.954], [0.506, 3.856, -14.924], [4.191, 2.628, -14.898], [5.46, 0.247, -14.885], [4.758, 4.542, -12.946], [2.389, 3.234, -12.89], [1.13, 5.724, -12.848], [3.59, 0.783, -12.746], [6.011, 2.128, -12.643], [1.75, 1.456, -12.081], [3.101, 4.739, -11.53], [0.028, 4.456, -11.47], [1.564, 4.603, -10.373], [4.859, 1.553, -10.364], [4.615, 4.618, -10.356], [1.227, 1.544, -10.313], [1.517, 6.146, -9.278], [1.55, 3.082, -9.268], [4.636, -0.003, -9.272], [4.603, 3.09, -9.263], [3.078, 0.011, -8.201], [3.079, 3.068, -8.181], [6.15, 3.098, -8.169], [6.153, 6.144, -8.158], [3.075, 4.622, -7.098], [3.078, 1.535, -7.091], [0.0, 1.543, -7.09], [-0.0, 4.618, -7.065], [4.61, 4.619, -5.992], [4.617, 1.539, -5.996], [1.544, 4.62, -5.99], [1.54, 1.54, -5.995], [1.54, 0.002, -4.901], [1.542, 3.078, -4.902], [4.616, 0.001, -4.902], [4.615, 3.078, -4.903], [3.079, 3.079, -3.81], [3.079, 0.0, -3.81], [6.157, 3.079, -3.81], [6.157, 0.0, -3.81], [3.079, 4.618, -2.721], [3.079, 1.539, -2.721], [6.157, 4.618, -2.721], [6.157, 1.539, -2.721], [4.618, 1.539, -1.633], [4.618, 4.618, -1.633], [1.539, 1.539, -1.633], [1.539, 4.618, -1.633], [4.618, 3.079, -0.544], [4.618, 0.0, -0.544], [1.539, 3.079, -0.544], [1.539, 0.0, -0.544], [0.0, 0.0, 0.544], [0.0, 3.079, 0.544], [3.079, 0.0, 0.544], [3.079, 3.079, 0.544], [0.0, 1.539, 1.633], [0.0, 4.618, 1.633], [3.079, 1.539, 1.633], [3.079, 4.618, 1.633], [1.539, 4.618, 2.721], [1.539, 1.539, 2.721], [4.618, 4.618, 2.721], [4.618, 1.539, 2.721], [1.539, 0.0, 3.81], [1.539, 3.079, 3.81], [4.618, 0.0, 3.81], [4.618, 3.079, 3.81], [3.078, 3.08, 4.905], [3.078, -0.0, 4.905], [6.158, 3.086, 4.902], [6.158, -0.005, 4.9], [6.157, 1.539, 5.976], [3.074, 4.619, 6.001], [3.082, 1.539, 6.001], [0.004, 4.622, 6.009], [1.526, 1.543, 7.069], [4.637, 1.546, 7.081], [4.608, 4.618, 7.093], [1.55, 4.62, 7.112], [4.631, 3.094, 8.174], [1.536, 3.061, 8.183], [4.621, 6.147, 8.183], [1.529, 0.024, 8.191], [3.082, 0.311, 9.229], [0.0, 3.082, 9.269], [3.094, 2.838, 9.274], [6.146, 6.136, 9.289], [5.999, 1.516, 10.384], [0.124, 4.598, 10.445], [2.987, 5.959, 11.004], [3.692, 1.682, 11.562], [2.32, 4.116, 11.619], [1.082, 0.404, 11.78], [4.763, 5.295, 11.81], [6.089, 2.947, 11.86], [1.79, 2.246, 13.797], [4.164, 3.505, 13.819], [5.39, 1.033, 13.835], [2.968, 5.954, 13.862], [0.545, 4.743, 13.879], [4.812, 5.346, 15.941], [2.359, 4.102, 15.986], [6.052, 2.883, 15.898], [3.587, 1.659, 15.961], [1.13, 0.424, 15.898], [0.51, 4.736, 17.97], [4.215, 3.492, 17.976], [1.728, 2.254, 17.973], [5.448, 1.036, 17.971], [2.964, 5.97, 17.977], [4.823, 5.334, 20.004], [2.35, 4.118, 19.966], [6.072, 2.882, 20.007], [3.586, 1.655, 20.0], [1.122, 0.419, 20.063]]}}, {"contact_face": "(110)", "contact_strains_percent": [1.6, -2.0], "area_angstrom2": 56.9, "formula": "C52Al20Si55Ti26", "electron_barrier_eV": 0.36, "hole_barrier_eV": 1.86, "interface_energy_J_per_m2": 1.76, "rough_electron_barriers_at_the_semiconductors_upper_and_lower_faces_from_the_field_in_its_middle_eV": [0.01, 0.71], "k_mesh": [4, 4, 1], "largest_force_eV_per_angstrom": 0.081, "relaxation_settled": true, "thickest_mixed_layer_angstrom": 1.5, "contact_atoms": 46, "contact_atoms_over_3.6_angstrom_from_the_semiconductors": 23, "structure_from_the_learned_potential": {"lattice_angstrom": [[3.079, 6.157, 0.0], [-6.157, 6.157, 0.0], [1.882, -2.164, 33.121]], "species": ["Ti", "Ti", "Ti", "Ti", "Ti", "Al", "Al", "Al", "Al", "Al", "Ti", "Ti", "Ti", "Ti", "Ti", "C", "C", "C", "C", "Ti", "Si", "Si", "Si", "Si", "Si", "C", "C", "C", "C", "C", "C", "Si", "Si", "Si", "Si", "Si", "Si", "C", "C", "C", "C", "C", "C", "Si", "Si", "Si", "Si", "Si", "Si", "C", "C", "C", "C", "C", "C", "Si", "Si", "Si", "Si", "Si", "Si", "C", "C", "C", "C", "C", "C", "Si", "Si", "Si", "Si", "Si", "Si", "C", "C", "C", "C", "C", "C", "Si", "Si", "Si", "Si", "Si", "Si", "C", "C", "C", "C", "C", "C", "Si", "Si", "Si", "Si", "Si", "Si", "C", "C", "C", "C", "C", "C", "Si", "Si", "Si", "Si", "Si", "Si", "C", "C", "C", "C", "C", "C", "Si", "Si", "Si", "Si", "Si", "Si", "Ti", "Ti", "Ti", "Ti", "Ti", "Si", "Si", "Al", "Al", "Al", "Al", "Al", "Ti", "Ti", "Ti", "Ti", "Ti", "Al", "Al", "Al", "Al", "Al", "Ti", "Ti", "Ti", "Ti", "Ti", "Al", "Al", "Al", "Al", "Al"], "cartesian_positions_angstrom": [[0.258, 2.505, -13.334], [-3.396, 9.846, -13.308], [-1.573, 6.176, -13.208], [0.832, 7.484, -13.185], [-3.976, 4.876, -13.184], [3.044, 6.181, -12.09], [0.499, 4.9, -11.987], [-3.642, 7.449, -11.969], [-1.873, 3.607, -11.547], [-1.293, 8.731, -11.489], [0.362, 2.255, -10.563], [-3.521, 10.134, -10.539], [-1.568, 6.115, -10.37], [1.089, 7.047, -10.346], [-4.27, 5.347, -10.311], [2.989, 6.182, -10.011], [-1.371, 2.869, -9.541], [-1.768, 9.537, -9.532], [1.522, 3.069, -9.148], [-0.025, 9.264, -8.458], [-5.902, 6.162, -8.191], [-0.041, 3.079, -8.161], [-0.247, 6.178, -8.164], [-3.032, 6.129, -8.152], [-3.07, 9.25, -8.155], [-0.003, 1.526, -7.095], [-0.023, 4.618, -7.092], [-3.06, 10.799, -7.087], [-3.067, 7.716, -7.079], [-0.025, 7.685, -7.074], [-3.06, 4.615, -7.034], [1.518, 7.679, -6.016], [1.539, 4.64, -6.013], [-4.615, 7.706, -5.992], [-4.597, 4.618, -5.984], [-1.534, 7.705, -5.984], [-1.549, 4.607, -5.974], [-1.535, 3.06, -4.903], [-1.538, 6.158, -4.891], [-1.543, 9.241, -4.891], [-4.617, 6.167, -4.899], [1.539, 3.094, -4.913], [1.536, 6.156, -4.904], [3.079, 6.157, -3.81], [0.0, 3.079, -3.81], [0.0, 6.157, -3.81], [0.0, 9.236, -3.81], [-3.079, 6.157, -3.81], [-3.079, 9.236, -3.81], [0.0, 1.539, -2.721], [0.0, 4.618, -2.721], [0.0, 7.696, -2.721], [-3.079, 4.618, -2.721], [-3.079, 7.696, -2.721], [-3.079, 10.775, -2.721], [-1.539, 10.775, -1.633], [-4.618, 7.696, -1.633], [1.539, 4.618, -1.633], [1.539, 7.696, -1.633], [-1.539, 4.618, -1.633], [-1.539, 7.696, -1.633], [-4.618, 6.157, -0.544], [1.539, 3.079, -0.544], [1.539, 6.157, -0.544], [-1.539, 3.079, -0.544], [-1.539, 6.157, -0.544], [-1.539, 9.236, -0.544], [0.0, 9.236, 0.544], [-3.079, 6.157, 0.544], [-3.079, 9.236, 0.544], [3.079, 6.157, 0.544], [0.0, 3.079, 0.544], [0.0, 6.157, 0.544], [-3.079, 4.618, 1.633], [-3.079, 7.696, 1.633], [-3.079, 10.775, 1.633], [0.0, 1.539, 1.633], [0.0, 4.618, 1.633], [0.0, 7.696, 1.633], [1.539, 7.696, 2.721], [-1.539, 4.618, 2.721], [-1.539, 7.696, 2.721], [-1.539, 10.775, 2.721], [-4.618, 7.696, 2.721], [1.539, 4.618, 2.721], [-1.539, 3.079, 3.81], [-1.539, 6.157, 3.81], [-1.539, 9.236, 3.81], [-4.618, 6.157, 3.81], [1.539, 3.079, 3.81], [1.539, 6.157, 3.81], [3.078, 6.16, 4.894], [0.002, 3.072, 4.894], [-0.002, 6.152, 4.897], [-0.003, 9.225, 4.888], [-3.074, 6.162, 4.888], [-3.076, 9.237, 4.896], [-3.078, 4.615, 5.966], [-3.065, 7.699, 5.997], [-0.013, 7.689, 5.999], [-3.083, 10.785, 5.995], [0.005, 4.604, 5.996], [0.002, 1.538, 6.01], [-4.605, 4.625, 7.044], [-1.552, 4.601, 7.046], [1.519, 7.678, 7.067], [-4.594, 7.707, 7.069], [1.54, 4.614, 7.091], [-1.539, 7.693, 7.116], [-1.553, 6.119, 8.156], [-1.526, 9.266, 8.155], [-4.578, 6.184, 8.17], [-1.579, 3.041, 8.173], [1.495, 6.168, 8.192], [-4.572, 9.218, 8.195], [-3.061, 12.003, 9.146], [-0.014, 3.386, 9.147], [-3.055, 5.842, 9.26], [-3.105, 3.38, 9.264], [-0.093, 5.869, 9.324], [-2.982, 9.52, 9.328], [1.609, 7.543, 10.206], [-4.685, 7.852, 10.224], [-1.546, 7.696, 11.326], [-3.214, 11.313, 11.535], [0.142, 4.097, 11.533], [-3.845, 6.062, 11.658], [-2.296, 3.141, 11.684], [-0.004, 1.55, 12.732], [-3.723, 8.896, 12.809], [0.648, 6.524, 12.806], [-1.777, 5.326, 12.932], [-1.297, 10.07, 12.935], [-3.982, 6.43, 14.2], [-2.169, 2.82, 14.227], [-3.41, 11.42, 14.284], [0.338, 4.005, 14.284], [-1.54, 7.7, 14.31], [-1.231, 10.167, 15.668], [0.004, 1.555, 15.634], [-1.844, 5.232, 15.668], [-3.684, 8.935, 15.642], [0.613, 6.485, 15.652], [-2.138, 2.757, 17.063], [-4.007, 6.489, 17.02], [0.32, 4.007, 17.061], [-1.535, 7.69, 17.061], [-3.403, 11.436, 17.066], [-1.228, 10.171, 18.404], [0.009, 1.563, 18.469], [-1.849, 5.206, 18.451], [-3.684, 8.971, 18.446], [0.611, 6.465, 18.479]]}, "structure_relaxed_in_r2scan": {"lattice_angstrom": [[3.079, 6.157, 0.0], [-6.157, 6.157, 0.0], [1.88, -2.156, 33.097]], "species": ["Ti", "Ti", "Ti", "Ti", "Ti", "Al", "Al", "Al", "Al", "Al", "Ti", "Ti", "Ti", "Ti", "Ti", "C", "C", "C", "C", "Ti", "Si", "Si", "Si", "Si", "Si", "C", "C", "C", "C", "C", "C", "Si", "Si", "Si", "Si", "Si", "Si", "C", "C", "C", "C", "C", "C", "Si", "Si", "Si", "Si", "Si", "Si", "C", "C", "C", "C", "C", "C", "Si", "Si", "Si", "Si", "Si", "Si", "C", "C", "C", "C", "C", "C", "Si", "Si", "Si", "Si", "Si", "Si", "C", "C", "C", "C", "C", "C", "Si", "Si", "Si", "Si", "Si", "Si", "C", "C", "C", "C", "C", "C", "Si", "Si", "Si", "Si", "Si", "Si", "C", "C", "C", "C", "C", "C", "Si", "Si", "Si", "Si", "Si", "Si", "C", "C", "C", "C", "C", "C", "Si", "Si", "Si", "Si", "Si", "Si", "Ti", "Ti", "Ti", "Ti", "Ti", "Si", "Si", "Al", "Al", "Al", "Al", "Al", "Ti", "Ti", "Ti", "Ti", "Ti", "Al", "Al", "Al", "Al", "Al", "Ti", "Ti", "Ti", "Ti", "Ti", "Al", "Al", "Al", "Al", "Al"], "cartesian_positions_angstrom": [[0.237, 2.525, -13.306], [-3.391, 9.825, -13.261], [-1.575, 6.174, -13.204], [0.824, 7.503, -13.156], [-3.98, 4.846, -13.169], [3.048, 6.186, -12.073], [0.508, 4.915, -11.964], [-3.656, 7.428, -11.94], [-1.878, 3.625, -11.528], [-1.286, 8.716, -11.491], [0.371, 2.248, -10.551], [-3.515, 10.146, -10.511], [-1.568, 6.129, -10.32], [1.093, 7.053, -10.33], [-4.262, 5.353, -10.286], [2.984, 6.184, -10.014], [-1.372, 2.849, -9.524], [-1.764, 9.544, -9.511], [1.525, 3.063, -9.153], [-0.021, 9.249, -8.466], [-5.863, 6.151, -8.186], [-0.036, 3.072, -8.156], [-0.269, 6.183, -8.149], [-3.056, 6.13, -8.133], [-3.069, 9.247, -8.142], [0.005, 1.523, -7.092], [-0.024, 4.618, -7.096], [-3.065, 10.793, -7.08], [-3.064, 7.714, -7.068], [-0.028, 7.68, -7.06], [-3.06, 4.613, -7.029], [1.525, 7.676, -6.014], [1.539, 4.637, -6.012], [-4.616, 7.709, -5.986], [-4.6, 4.612, -5.983], [-1.534, 7.705, -5.973], [-1.548, 4.604, -5.973], [-1.533, 3.059, -4.898], [-1.539, 6.155, -4.886], [-1.543, 9.239, -4.883], [-4.615, 6.164, -4.897], [1.538, 3.093, -4.906], [1.535, 6.154, -4.9], [3.079, 6.157, -3.81], [0.0, 3.079, -3.81], [0.0, 6.157, -3.81], [0.0, 9.236, -3.81], [-3.079, 6.157, -3.81], [-3.079, 9.236, -3.81], [0.0, 1.539, -2.721], [0.0, 4.618, -2.721], [0.0, 7.696, -2.721], [-3.079, 4.618, -2.721], [-3.079, 7.696, -2.721], [-3.079, 10.775, -2.721], [-1.539, 10.775, -1.633], [-4.618, 7.696, -1.633], [1.539, 4.618, -1.633], [1.539, 7.696, -1.633], [-1.539, 4.618, -1.633], [-1.539, 7.696, -1.633], [-4.618, 6.157, -0.544], [1.539, 3.079, -0.544], [1.539, 6.157, -0.544], [-1.539, 3.079, -0.544], [-1.539, 6.157, -0.544], [-1.539, 9.236, -0.544], [0.0, 9.236, 0.544], [-3.079, 6.157, 0.544], [-3.079, 9.236, 0.544], [3.079, 6.157, 0.544], [0.0, 3.079, 0.544], [0.0, 6.157, 0.544], [-3.079, 4.618, 1.633], [-3.079, 7.696, 1.633], [-3.079, 10.775, 1.633], [0.0, 1.539, 1.633], [0.0, 4.618, 1.633], [0.0, 7.696, 1.633], [1.539, 7.696, 2.721], [-1.539, 4.618, 2.721], [-1.539, 7.696, 2.721], [-1.539, 10.775, 2.721], [-4.618, 7.696, 2.721], [1.539, 4.618, 2.721], [-1.539, 3.079, 3.81], [-1.539, 6.157, 3.81], [-1.539, 9.236, 3.81], [-4.618, 6.157, 3.81], [1.539, 3.079, 3.81], [1.539, 6.157, 3.81], [3.077, 6.162, 4.899], [0.002, 3.072, 4.9], [-0.001, 6.155, 4.902], [-0.004, 9.225, 4.892], [-3.074, 6.166, 4.893], [-3.077, 9.235, 4.901], [-3.076, 4.616, 5.958], [-3.066, 7.699, 5.996], [-0.01, 7.691, 5.995], [-3.086, 10.784, 5.991], [0.008, 4.605, 5.993], [0.002, 1.538, 6.008], [-4.607, 4.616, 7.037], [-1.548, 4.612, 7.042], [1.522, 7.681, 7.076], [-4.597, 7.708, 7.078], [1.541, 4.616, 7.102], [-1.538, 7.694, 7.118], [-1.548, 6.123, 8.151], [-1.529, 9.265, 8.149], [-4.582, 6.17, 8.149], [-1.57, 3.055, 8.158], [1.505, 6.165, 8.19], [-4.578, 9.225, 8.192], [-3.049, 12.008, 9.162], [-0.018, 3.382, 9.165], [-3.054, 5.838, 9.238], [-3.105, 3.383, 9.246], [-0.089, 5.867, 9.342], [-2.986, 9.524, 9.344], [1.612, 7.529, 10.218], [-4.686, 7.876, 10.262], [-1.552, 7.698, 11.414], [-3.209, 11.355, 11.544], [0.138, 4.073, 11.541], [-3.787, 6.002, 11.581], [-2.347, 3.188, 11.624], [-0.012, 1.56, 12.746], [-3.74, 8.941, 12.82], [0.656, 6.503, 12.806], [-1.753, 5.344, 12.945], [-1.327, 10.062, 12.942], [-3.989, 6.424, 14.133], [-2.178, 2.843, 14.176], [-3.404, 11.428, 14.313], [0.318, 4.021, 14.318], [-1.546, 7.705, 14.342], [-1.236, 10.173, 15.664], [-0.003, 1.565, 15.628], [-1.855, 5.24, 15.67], [-3.695, 8.94, 15.628], [0.613, 6.499, 15.64], [-2.154, 2.762, 17.027], [-4.009, 6.499, 16.988], [0.316, 4.006, 17.057], [-1.542, 7.692, 17.074], [-3.41, 11.464, 17.068], [-1.231, 10.181, 18.392], [-0.004, 1.572, 18.446], [-1.857, 5.219, 18.448], [-3.689, 8.967, 18.441], [0.604, 6.472, 18.472]]}}], "notes_on_the_results": {"notes": ["the chemical potentials given are in the middle of the range that the two crystals allow; the search could add or remove atoms at those, as if from a reservoir, and the interface energy includes what that gained; had the two crystals been their only source, with pure elements left over, the same cells would give about 2.2 J/m², or less if those elements reacted in turn", "at electron barriers under 0.02 eV the Fermi level is inside r²SCAN's own conduction band, whose electrons may hold the barrier up", "in 1 of its 2 cells the two crystals have mixed, so the interface isn't abrupt: the barrier there is that of the mixed layer found, and not of the contact's own crystal and face, and the interface energy includes the heat of that reaction, as far as this thin cell and short search let it go"]}, "run_times": ["structure search with the learned potential PET-MAD, 2 runs (117 to 153 atoms): 560 to 727 s each on 16 vCPUs (AMD EPYC).", "r²SCAN relaxation in our DFT code, 2 runs (117 to 153 atoms): 56 to 67 s each on 16 vCPUs (AMD EPYC).", "r²SCAN single point in our DFT code (117 atoms): 271 s on 16 vCPUs (Intel Xeon).", "r²SCAN single point in our DFT code (153 atoms): 106 s on 16 vCPUs (Intel Xeon)."]}